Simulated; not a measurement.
{"formula": "Rb3KAs2O5", "space_group": "Cm", "property": "refractive index and optical absorption", "method": {"name": "r²SCAN by independent particles, moved to HSE06's gap, without excitons, local fields, phonons or spin–orbit coupling", "program": "dft", "known_error": "In our tests on 54 crystals with direct gaps over 1.2 eV, it missed the refractive index measured below the gap by 3% on average, while Abbe numbers were about a quarter too high, and absorption near the edge was often only half the measured."}, "notes": ["The remaining notes are on the crystal's structure and ground state.", "The gap in r²SCAN is typically 20 to 30% too narrow, by our tests."], "caution": "Some of these results are doubtful; see the notes after them.", "values": {"refractive_index_at_long_wavelengths": 1.71, "electronic_permittivity": 2.94, "refractive_index_at_589_nm": 1.75, "refractive_index_at_589_nm_by_polarisation": {"at 28° from a": 1.7, "along b": 1.76, "at 38° from c": 1.78}, "birefringence_at_long_wavelengths": 0.066, "birefringence_at_589_nm": 0.08, "abbe_number": 28, "onset_of_direct_absorption_at_1_per_μm_eV": 4.66, "onset_above_band_gap_eV": 0.02, "onset_of_direct_absorption_at_10_per_μm_eV": 4.73, "direct_absorption_at_589_nm_per_μm": 0, "efficiency_of_an_ideal_solar_cell_0.5_μm_thick_by_direct_absorption_percent": 0.0}, "structure": {"cell": {"a": 9.635, "b": 6.475, "c": 7.505, "beta": 100.14}, "sites": [["Rb", "2a", 0, 0, 0], ["Rb", "2a", 0.0206, 0, 0.5188], ["Rb", "2a", 0.3353, 0, 0.3405], ["K", "2a", 0.6678, 0, 0.6449], ["As", "2a", 0.3724, 0, 0.8413], ["As", "2a", 0.6633, 0, 0.1877], ["O", "2a", 0.5634, 0, 0.9537], ["O", "4b", 0.094, 0.2911, 0.2863], ["O", "4b", 0.379, 0.2097, 0.7001]], "relaxed_in": "r²SCAN", "starting_structure": "a calculated one from the Open Quantum Materials Database"}, "ground_state": {"method": "r²SCAN", "program": "dft", "energy_above_hull_meV_per_atom": 33, "magnetic_order": "none"}, "notes_on_the_results": {"notes": ["Every transition is moved up by 0.78 eV, which makes the least direct gap 4.65 eV, as in HSE06. That is also its band gap, to within 0.02 eV.", "The transition across r²SCAN's least direct gap, at Γ, is weak: its Kane energy 2|p|²/m is 0.87 eV, as a mean over polarisations. The first transition at that point whose mean Kane energy is 1 eV or more lies 2.80 eV higher. But absorption is strong just above that gap, so the transition across the least direct gap doesn't describe the edge.", "The polarisations' onsets lie close together: their spread, from where one reaches 1 per μm to where all do, is 0.05 eV.", "Up to 12 eV, the mean ε₂, smoothed by 0.1 eV, has 5 peaks, of which the lowest in energy and the most prominent are 2.3 at 4.9 eV, 2.0 at 6.3 eV, 2.0 at 6.9 eV and 3.4 at 10.0 eV.", "The onsets share the error of HSE06's gap. In our tests on crystals other than halides to which it gave 4 to 6 eV, HSE06 missed 14 measured band gaps by 0.4 eV on average, nearly always too narrow, and 28 edges of absorption by as much, either way."]}, "run_times": {"this_property": ["HSE06 single point with band energies (11 atoms, 30 k-points, bands at 10 k-points): 17 s on 16 vCPUs (AMD EPYC).", "r²SCAN single point with independent-particle optics (11 atoms, 75 k-points, 93 bands, k·p interpolation between the k-points): 59 s on 4 vCPUs (Intel Xeon).", "r²SCAN single point with independent-particle optics (11 atoms, 75 k-points, 1 k-point for the optics, 24 empty bands): 19 s on 4 vCPUs (AMD EPYC).", "Together these used 9.7 vCPU-minutes."]}}